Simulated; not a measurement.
{"series": "Core levels after adsorption of compounds of Mo on bare AlN(10-10)", "what_changes": "the ligands", "about": "These values are gathered from the members' own records, and the series may have further members that aren't given here. A pair of members is compared in the methods that have both. The methods disagree on it if two put it in opposite orders, each by more than any stated margin, and it's otherwise too close to tell if one is within that margin. Signs are counted likewise. A percentage is null where the mean size is within the margin. Agreement between methods doesn't show that they're right.", "quantities": [{"quantity": "Mo 3d5/2 binding energy from the clean face's vacuum level, in eV", "methods_and_checks": ["Plane-wave PAW DFT in VASP 6.6.1, as the difference of total energies with and without a core hole, corrected on a surface for the hole's periodic images. Each functional takes the same structure, which r²SCAN+rVV10 in our DFT code relaxed, mostly from a learned potential's proposal. Each element's binding energies are tied to one measured line, so the functionals' agreement on their size shows little, and it's their changes between members that test them. The runs have a frozen core, and on our test molecules r²SCAN's 2p shifts of Al, Si, P and S were on average 6 to 7% larger than all-electron PySCF's, by up to 0.6 eV, and some metals' were off by as large a share or more. A small shift whose initial- and final-state parts nearly cancel can be off by a larger one. A member with unlike atoms of an element gives the sort that its note names. Unless the quantity names an element, that atom can be of another element from one member to the next, as the one that binds comes first. Outside metals each face has its own zero, its vacuum level, so a change of binding energy between faces includes that of their potentials, and spectra wouldn't show it as it stands. Members can differ in their site and coverage, and their own records have the known errors."], "members": [{"member": "MoO2Cl2", "note": "3d5/2 of Mo in MoO2Cl2, bonded to 2 O and 2 Cl, and to N of the surface; its own record has a doubt; its sort is unchecked against measurements. Its energy was slow to settle, probably as electrons drifted into a level that the hole pulls down, so every functional's value may include some or all of that transfer. Its values, but for PBEsol's, are from a second start, which stops sooner, with less transfer of electrons, and where a transfer is real the first may be the better.", "HSE06": 237.71, "PBEsol": 236.52}, {"member": "Mo(CO)6", "note": "", "r²SCAN": 232.3, "HSE06": 232.36, "PBEsol": 232.25}]}, {"quantity": "shift of the named atom's line from the free molecule's, in eV", "methods_and_checks": ["Plane-wave PAW DFT in VASP 6.6.1, as the difference of total energies with and without a core hole, corrected on a surface for the hole's periodic images. Each functional takes the same structure, which r²SCAN+rVV10 in our DFT code relaxed, mostly from a learned potential's proposal. Each element's binding energies are tied to one measured line, so the functionals' agreement on their size shows little, and it's their changes between members that test them. The runs have a frozen core, and on our test molecules r²SCAN's 2p shifts of Al, Si, P and S were on average 6 to 7% larger than all-electron PySCF's, by up to 0.6 eV, and some metals' were off by as large a share or more. A small shift whose initial- and final-state parts nearly cancel can be off by a larger one. A member with unlike atoms of an element gives the sort that its note names. Unless the quantity names an element, that atom can be of another element from one member to the next, as the one that binds comes first. Outside metals each face has its own zero, its vacuum level, so a change of binding energy between faces includes that of their potentials, and spectra wouldn't show it as it stands. Members can differ in their site and coverage, and their own records have the known errors."], "members": [{"member": "MoO2Cl2", "note": "3d5/2 of Mo in MoO2Cl2, bonded to 2 O and 2 Cl, and to N of the surface; counted from free MoO2Cl2's Mo bonded to 2 O and 2 Cl; its own record has a doubt; its sort is unchecked against measurements. Its energy was slow to settle, probably as electrons drifted into a level that the hole pulls down, so every functional's value may include some or all of that transfer. Its values, but for PBEsol's, are from a second start, which stops sooner, with less transfer of electrons, and where a transfer is real the first may be the better.", "HSE06": -2.56, "PBEsol": -2.62}, {"member": "Mo(CO)6", "note": "", "r²SCAN": -2.55, "HSE06": -2.49, "PBEsol": -2.54}]}, {"quantity": "O 1s binding energy from the clean face's vacuum level, in eV", "methods_and_checks": ["Plane-wave PAW DFT in VASP 6.6.1, as the difference of total energies with and without a core hole, corrected on a surface for the hole's periodic images. Each functional takes the same structure, which r²SCAN+rVV10 in our DFT code relaxed, mostly from a learned potential's proposal. Each element's binding energies are tied to one measured line, so the functionals' agreement on their size shows little, and it's their changes between members that test them. The runs have a frozen core, and on our test molecules r²SCAN's 2p shifts of Al, Si, P and S were on average 6 to 7% larger than all-electron PySCF's, by up to 0.6 eV, and some metals' were off by as large a share or more. A small shift whose initial- and final-state parts nearly cancel can be off by a larger one. A member with unlike atoms of an element gives the sort that its note names. Unless the quantity names an element, that atom can be of another element from one member to the next, as the one that binds comes first. Outside metals each face has its own zero, its vacuum level, so a change of binding energy between faces includes that of their potentials, and spectra wouldn't show it as it stands. Members can differ in their site and coverage, and their own records have the known errors."], "members": [{"member": "MoO2Cl2", "note": "1s of O in MoO2Cl2, bonded to Mo, and to Al of the surface; its own record has a doubt; its sort is unchecked against measurements. Its energy was slow to settle, probably as electrons drifted into a level that the hole pulls down, so every functional's value may include some or all of that transfer. Its values, but for PBEsol's, are from a second start, which stops sooner, with less transfer of electrons, and where a transfer is real the first may be the better.", "HSE06": 536.25, "PBEsol": 536.29}, {"member": "Mo(CO)6", "note": "", "r²SCAN": 537.02, "HSE06": 536.95, "PBEsol": 537.08}]}, {"quantity": "shift from the substrate's own line, of a surface atom that the species has changed, in eV", "methods_and_checks": ["Plane-wave PAW DFT in VASP 6.6.1, as the difference of total energies with and without a core hole, corrected on a surface for the hole's periodic images. Each functional takes the same structure, which r²SCAN+rVV10 in our DFT code relaxed, mostly from a learned potential's proposal. Each element's binding energies are tied to one measured line, so the functionals' agreement on their size shows little, and it's their changes between members that test them. The runs have a frozen core, and on our test molecules r²SCAN's 2p shifts of Al, Si, P and S were on average 6 to 7% larger than all-electron PySCF's, by up to 0.6 eV, and some metals' were off by as large a share or more. A small shift whose initial- and final-state parts nearly cancel can be off by a larger one. A member with unlike atoms of an element gives the sort that its note names. Unless the quantity names an element, that atom can be of another element from one member to the next, as the one that binds comes first. Outside metals each face has its own zero, its vacuum level, so a change of binding energy between faces includes that of their potentials, and spectra wouldn't show it as it stands. Members can differ in their site and coverage, and their own records have the known errors."], "members": [{"member": "MoO2Cl2", "note": "2p3/2 of surface Al bonded to 3 N, and to O of the species; its own record has a doubt; its sort is unchecked against measurements", "r²SCAN": 0.31, "HSE06": 0.35, "PBEsol": 0.3}, {"member": "Mo(CO)6", "note": "2p3/2 of surface Al bonded to 3 N, and to O of the species; the mean of 1 at 0.06 and 3 at 1.33 in r²SCAN; its sort is unchecked against measurements", "r²SCAN": 1.01, "HSE06": 1.05, "PBEsol": 0.96}], "agreement": {"margin": 0.1, "all methods": {"on_each_member's_sign": {"agree": 2, "disagree": 0}, "on_each_pair's_order": {"agree": 1, "disagree": 0}}, "HSE06 against r²SCAN": {"on_each_member's_sign": {"agree": 2, "disagree": 0}, "on_each_pair's_order": {"agree": 1, "disagree": 0}, "mean_difference": 0.04, "mean_absolute_difference_as_percent_of_the_mean_size": 6.1, "mean_absolute_difference_in_changes_between_members_as_percent_of_their_mean_size": 0.0}, "PBEsol against r²SCAN": {"on_each_member's_sign": {"agree": 2, "disagree": 0}, "on_each_pair's_order": {"agree": 1, "disagree": 0}, "mean_difference": -0.03, "mean_absolute_difference_as_percent_of_the_mean_size": 4.5, "mean_absolute_difference_in_changes_between_members_as_percent_of_their_mean_size": 5.7}}}]}